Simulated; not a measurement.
{"formula": "Er2Te4O11", "space_group": "C2/c", "property": "Bader charges", "method": {"name": "r²SCAN, with Bader's analysis of the density", "program": "our DFT code", "known_error": "In our tests on ten compounds of lanthanides with 4f in the core, our DFT code's charge on the lanthanide was 0.03 to 0.08 e higher than VASP's, and no other element's differed by more."}, "notes": ["A Bader charge is not an oxidation state: in a salt it's usually smaller, and in an alloy it also counts how the atoms share the space.", "Our own script averages the atoms' charges, and gives any maximum of the density on a bond between two like atoms of a non-metal or metalloid to those atoms.", "The values leave out spin–orbit coupling.", "The remaining notes are on the crystal's structure and ground state.", "Er is calculated as trivalent, with its 4f electrons held in the core, so their moment and levels are left out. Its PAW file is pslibrary's, regenerated with an added f projector that was set by agreement with VASP.", "The gap in r²SCAN is usually too narrow, but the 4f levels that are left out, above all Pr's and Tb's, can really lie inside a wide gap, and make the real one narrower still.", "The ground state's values with spin–orbit coupling are our DFT code's without it, plus the changes that VASP finds in r²SCAN, since our DFT code can't add it with our PAW files that hold 4f electrons in the core."], "values": {"mean_charges_e": {"Er": 2.29, "Te": 2.36, "O": -1.28}, "mean_basin_volumes_Å3": {"Er": 12.2, "Te": 17.3, "O": 13.5}}, "structure": {"cell": {"a": 12.316, "b": 5.091, "c": 16.062, "beta": 105.72}, "sites": [["Er", "8f", 0.1186, 0.2487, 0.0362], ["Te", "8f", 0.1215, 0.2198, 0.6977], ["Te", "8f", 0.1281, 0.2188, 0.3749], ["O", "4e", 0, 0.6512, 0.25], ["O", "8f", 0.0235, 0.0793, 0.5944], ["O", "8f", 0.07, 0.3927, 0.456], ["O", "8f", 0.1467, 0.4426, 0.1659], ["O", "8f", 0.208, 0.0469, 0.9474], ["O", "8f", 0.2462, 0.0624, 0.6256]], "relaxed_in": "r²SCAN", "starting_structure": "a measured one from the Crystallography Open Database"}, "ground_state": {"method": "r²SCAN", "program": "our DFT code", "energy_above_hull_meV_per_atom": 0, "magnetic_order_without_4f_moments": "none"}, "run_times": {"this_property": ["Our DFT code, r²SCAN single point with Bader charges (34 atoms, 108 k-points): 35 s on 16 vCPUs (AMD EPYC)."]}}